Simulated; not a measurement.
{"formula": "Ge", "crystal": "Ge", "space_group": "Fd-3m", "property": "how much a point defect lowers the lattice thermal conductivity", "of": {"defect": "H on Ge's site", "site": "8a (0.125, 0.125, 0.125)", "charge": -1, "unpaired_electrons": 0, "masses_amu": {"H": 1.0, "Ge": 72.6}, "1e20_per_cm3_as_percent_of_the_atoms": 0.23}, "method": {"programs": "VASP 6.6.1, with our own scripts for the relaxations and force constants", "steps": ["The defect's spin and starting structure were taken from a separate search of ours in VASP, among several structures.", "The aim was to relax it in r²SCAN in supercells of 64 and 216 sites, and in HSE06 and PBEsol in 64, in a uniform background charge, and to take its force constants from moving the nearby atoms by ±0.02 Å, for its scattering of phonons. The runs have a cutoff of 420 eV and one k-point, away from Γ, but for r²SCAN's relaxation in the small supercell, which has 4 symmetric ones."], "sites_in_the_supercells": {"small": 64, "large": 216}}, "no_result": "Relaxed in r²SCAN, in the small supercell with 4 symmetric k-points, its highest filled level reaches the lowest empty one of that spin. Its vibrations would then mix those levels, which force constants don't describe.", "structure": {"host": {"cell_in_Å": {"r²SCAN": {"a": 5.68}, "HSE06": {"a": 5.675}, "PBEsol": {"a": 5.701}}, "sites_in_r²SCAN": [["Ge", "8a", 0.125, 0.125, 0.125]], "origin_choice": 2, "starting_structure": "a measured one from the Crystallography Open Database"}}, "notes": ["VASP prints its BRMIX warning once in a charged cell's first, rough run, since that starts from neutral atoms' density. That one is harmless."], "run_times": ["r²SCAN relaxation in VASP (64 atoms): 858 s on 32 vCPUs (AMD EPYC)."]}